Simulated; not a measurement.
{"material": "ScH₂ on GaN(10-10)", "family": "contacts to nitride semiconductors", "design": {"semiconductor": "GaN", "face": "(10-10)", "contact": "ScH2"}, "name": "ScH₂ on GaN(10-10)", "semiconductor": "GaN", "semiconductor_face": "(10-10)", "contact": "ScH2", "contact_structure": "relaxed from COD 9009038", "contact_space_group": "Fm-3m", "spin": "none, so any magnetic order is left out", "terminating_element": null, "segregated_element": null, "method": "Periodic cells of alternating semiconductor and contact, each with two interfaces and its own orientation of the contact, which takes the strain. The learned potential PET-MAD chose each cell's endings and arrangement. Our DFT code then relaxed all but the semiconductor's middle in r²SCAN (PAW, 480 eV). A barrier joins r²SCAN's Fermi level to the bulk's HSE06 band edges through the electrostatic potential in that middle, with spin–orbit coupling in the valence edge. It and the interface energy are means of the cell's two interfaces. The interface energy is against the bulk semiconductor and the strained contact, whose strain energy is the learned potential's, at the chemical potentials given, which are in the middle of any range that is left free, and against the pure element for any added atoms. That with no reservoir has each cell at the potentials that favour it least, of those that the two crystals allow. A relaxation has settled once its forces are under 0.12 eV/Å and the next step promises under 0.03 eV, or once they are under 0.35 eV/Å and two steps have gained under 0.03 eV.", "check_against_measurements": {"summary": "This method failed its comparison with measurements on such contacts. Against published electron barriers of 13 contacts on GaN and AlN, it was 1.16 eV off (root mean square), though studies of n-type and p-type layers differ by more than that among themselves. Within one study, the difference between two contacts was 1.00 eV off, which is worse than the 0.42 eV of predicting none. AlGaN₂, BN, most compounds and interface energies are unchecked. That comparison came before the search was made to favour stoichiometric faces, and a rerun of most of its cases was still worse than predicting none. The calculated gaps of GaN and AlN are 3.15 and 5.61 eV, against a measured 3.43 (Liu et al., MRS Proceedings) and 6.02 (Physical Review B 82, 075208, 2010). So these values are this method's, and aren't known to be a real contact's.", "properties": {}}, "notes": ["every interface is clean and at 0 K; the search lets the outer 3 to 4 Å of each crystal mix, which for a reactive metal can take up most or all of the contact, as that may be only 11 Å thick", "the search is short and can miss the lowest arrangement, and the barriers have no image lowering or band bending", "the k-mesh is shifted to leave out the zone's centre, so states at a band's very edge aren't sampled; a negative barrier means that the Fermi level lies in the band, and its size is rough", "VASP supplied the band edges' small steps from the k-mesh to the true extrema, and the spin–orbit shift", "in choosing the cells, any more or less N than a stoichiometric face has was priced at whichever end of the semiconductor's range of chemical potentials favours it least"], "caution": "Some of these results are doubtful; see the notes after them.", "electron_barrier_eV": 1.01, "hole_barrier_eV": 2.14, "hse06_band_gap_eV": 3.15, "interface_energy_J_per_m2": -0.02, "interface_energy_with_no_reservoir_J_per_m2": 1.19, "values_are": "means over the cells", "cells_without_a_result": 0, "barrier_standard_error_eV": 0.27, "barrier_standard_error_is": "from the 0.27 eV by which such a contact's cells usually scatter", "chemical_potentials_against_the_elements_eV": {"Ga": -0.65, "N": -0.65, "Sc": -1.14, "H": -0.57}, "cells": [{"contact_face": "(100)", "contact_strains_percent": [2.8, -5.3], "area_angstrom2": 66.2, "formula": "H59Ga62N66Sc36", "electron_barrier_eV": 1.01, "hole_barrier_eV": 2.14, "interface_energy_J_per_m2": -0.02, "rough_electron_barriers_at_the_semiconductors_upper_and_lower_faces_from_the_field_in_its_middle_eV": [1.1, 0.92], "k_mesh": [4, 4, 1], "largest_force_eV_per_angstrom": 0.07, "relaxation_settled": true, "thickest_mixed_layer_angstrom": 1.3, "contact_atoms": 95, "contact_atoms_over_3.6_angstrom_from_the_semiconductors": 51, "structure_from_the_learned_potential": {"lattice_angstrom": [[6.377, 0.0, 0.0], [0.0, 10.388, 0.0], [-3.186, -5.2, 36.194]], "species": ["Sc", "Sc", "Sc", "Sc", "Sc", "Sc", "H", "H", "H", "H", "H", "H", "H", "H", "H", "H", "H", "N", "Sc", "Sc", "Sc", "Sc", "Sc", "Sc", "N", "N", "N", "N", "Ga", "Ga", "Ga", "Ga", "Ga", "Ga", "N", "N", "Ga", "Ga", "N", "N", "N", "N", "Ga", "Ga", "N", "Ga", "N", "Ga", "Ga", "N", "Ga", "N", "Ga", "N", "Ga", "N", "Ga", "N", "Ga", "N", "Ga", "N", "Ga", "N", "Ga", "N", "Ga", "N", "Ga", "N", "Ga", "N", "Ga", "N", "Ga", "N", "Ga", "N", "Ga", "N", "Ga", "N", "Ga", "N", "Ga", "N", "Ga", "N", "Ga", "N", "Ga", "N", "Ga", "N", "Ga", "N", "Ga", "N", "Ga", "N", "Ga", "N", "Ga", "N", "Ga", "N", "Ga", "N", "Ga", "N", "Ga", "N", "Ga", "Ga", "Ga", "Ga", "N", "N", "N", "N", "N", "N", "N", "N", "Ga", "Ga", "Ga", "Ga", "Ga", "Ga", "Ga", "Ga", "N", "N", "N", "N", "N", "N", "N", "N", "Ga", "Ga", "Ga", "Ga", "N", "N", "Ga", "Ga", "Sc", "Sc", "N", "N", "H", "N", "Sc", "Sc", "Sc", "Sc", "H", "H", "H", "H", "H", "H", "H", "H", "H", "H", "H", "Sc", "Sc", "Sc", "Sc", "Sc", "Sc", "H", "H", "H", "H", "H", "H", "H", "H", "H", "H", "H", "H", "Sc", "Sc", "Sc", "Sc", "Sc", "Sc", "H", "H", "H", "H", "H", "H", "H", "H", "H", "H", "H", "H", "Sc", "Sc", "Sc", "Sc", "Sc", "Sc", "H", "H", "H", "H", "H", "H", "H", "H", "H", "H", "H", "H"], "cartesian_positions_angstrom": [[3.2, 5.533, -13.222], [6.371, 5.533, -13.221], [0.009, 2.129, -13.104], [3.188, 2.13, -13.103], [3.173, 9.015, -12.999], [0.022, 9.014, -12.997], [1.597, 5.558, -12.025], [4.785, 5.443, -11.992], [3.159, 3.865, -11.967], [0.04, 3.865, -11.967], [6.283, 0.477, -11.918], [3.289, 0.478, -11.919], [6.223, 7.13, -11.911], [3.35, 7.128, -11.911], [1.598, 2.085, -11.85], [4.787, 2.199, -11.831], [4.786, 9.105, -11.754], [1.598, 8.974, -11.757], [1.599, 7.105, -10.733], [4.789, 3.922, -10.67], [1.597, 0.32, -10.577], [1.6, 4.165, -10.53], [4.785, 0.492, -10.465], [4.786, 6.718, -10.372], [3.216, 5.364, -9.71], [6.356, 5.364, -9.711], [3.175, 0.267, -9.139], [0.015, 0.267, -9.14], [3.105, 2.328, -9.089], [0.09, 2.328, -9.09], [0.013, 8.559, -9.079], [3.178, 8.559, -9.078], [3.19, 5.158, -7.637], [0.001, 5.158, -7.636], [3.184, 3.189, -7.342], [6.38, 3.19, -7.342], [6.377, 10.434, -7.172], [3.187, 10.434, -7.171], [6.372, 8.505, -7.158], [3.193, 8.505, -7.157], [4.783, 5.794, -6.627], [1.595, 5.798, -6.631], [4.783, 2.639, -6.404], [1.594, 7.747, -6.418], [4.782, 0.699, -6.36], [4.783, 7.744, -6.411], [1.593, 0.702, -6.355], [1.594, 2.643, -6.386], [4.783, -0.019, -4.548], [4.782, 8.411, -4.582], [4.783, 5.21, -4.651], [4.782, 3.262, -4.589], [1.594, -0.022, -4.547], [1.594, 8.409, -4.584], [1.594, 5.214, -4.653], [1.594, 3.266, -4.579], [3.188, 7.792, -3.682], [3.188, 5.836, -3.682], [3.188, 2.599, -3.682], [3.188, 0.642, -3.682], [6.377, 7.792, -3.682], [6.377, 5.836, -3.682], [6.377, 2.599, -3.682], [6.377, 0.642, -3.682], [6.377, 0.002, -1.841], [6.377, 8.433, -1.841], [6.377, 5.196, -1.841], [6.377, 3.239, -1.841], [3.188, 0.002, -1.841], [3.188, 8.433, -1.841], [3.188, 5.196, -1.841], [3.188, 3.239, -1.841], [4.783, 7.792, -0.92], [4.783, 5.836, -0.92], [4.783, 2.599, -0.92], [4.783, 0.642, -0.92], [1.594, 7.792, -0.92], [1.594, 5.836, -0.92], [1.594, 2.599, -0.92], [1.594, 0.642, -0.92], [1.594, 0.002, 0.92], [1.594, 8.433, 0.92], [1.594, 5.196, 0.92], [1.594, 3.239, 0.92], [4.783, 0.002, 0.92], [4.783, 8.433, 0.92], [4.783, 5.196, 0.92], [4.783, 3.239, 0.92], [6.377, 7.792, 1.841], [6.377, 5.836, 1.841], [6.377, 2.599, 1.841], [6.377, 0.642, 1.841], [3.188, 7.792, 1.841], [3.188, 5.836, 1.841], [3.188, 2.599, 1.841], [3.188, 0.642, 1.841], [3.188, 0.002, 3.682], [3.188, 8.433, 3.682], [3.188, 5.196, 3.682], [3.188, 3.239, 3.682], [6.377, 0.002, 3.682], [6.377, 8.433, 3.682], [6.377, 5.196, 3.682], [6.377, 3.239, 3.682], [1.595, 7.795, 4.6], [1.595, 5.839, 4.597], [1.594, 2.602, 4.595], [1.594, 0.644, 4.595], [4.783, 7.795, 4.599], [4.781, 5.839, 4.596], [4.783, 2.602, 4.595], [4.782, 0.644, 4.596], [4.783, 10.39, 6.422], [1.595, 10.39, 6.422], [4.78, 5.199, 6.427], [1.598, 5.199, 6.427], [1.594, 3.242, 6.44], [4.784, 3.242, 6.44], [1.595, 8.435, 6.452], [4.782, 8.435, 6.452], [3.188, 0.645, 7.336], [0.0, 0.643, 7.339], [6.377, 5.844, 7.334], [3.189, 5.839, 7.353], [3.189, 2.605, 7.349], [0.001, 2.602, 7.352], [3.189, 7.792, 7.368], [0.001, 7.798, 7.366], [3.189, 10.401, 9.151], [0.002, 10.402, 9.157], [0.001, 5.196, 9.148], [3.189, 5.196, 9.186], [3.19, 3.245, 9.195], [0.001, 3.244, 9.203], [3.19, 8.443, 9.231], [0.001, 8.444, 9.231], [1.597, 0.664, 10.078], [4.78, 0.665, 10.076], [4.789, 5.85, 10.067], [1.588, 5.851, 10.065], [1.605, 2.631, 10.128], [4.776, 2.632, 10.128], [4.785, 7.801, 10.158], [1.595, 7.801, 10.157], [4.767, 3.258, 11.968], [1.622, 3.259, 11.968], [4.971, 5.272, 11.923], [1.416, 5.273, 11.921], [1.64, 10.391, 12.009], [4.766, 10.392, 12.007], [4.778, 8.328, 12.082], [1.603, 8.327, 12.081], [3.205, 0.768, 12.791], [6.39, 0.755, 12.981], [6.383, 2.881, 13.176], [3.19, 7.435, 13.136], [3.194, 3.533, 13.266], [0.002, 7.455, 13.191], [6.386, 0.268, 13.883], [3.192, 5.416, 14.502], [0.004, 5.755, 14.562], [3.188, 9.104, 14.581], [4.902, 3.704, 14.626], [1.476, 3.703, 14.624], [1.652, 7.301, 14.603], [4.723, 7.301, 14.604], [0.0, 9.001, 14.682], [3.194, 2.041, 14.753], [0.001, 1.961, 15.002], [4.793, 5.534, 15.699], [1.591, 5.533, 15.7], [1.608, 8.89, 15.875], [4.77, 8.892, 15.875], [4.767, 2.21, 16.002], [1.616, 2.208, 16.0], [1.599, 3.891, 17.031], [1.592, 0.34, 16.87], [1.596, 7.227, 16.976], [4.787, 3.892, 17.032], [4.789, 0.34, 16.87], [4.786, 7.228, 16.976], [3.189, 2.128, 17.197], [3.189, 8.966, 17.08], [3.191, 5.558, 17.022], [0.003, 2.133, 17.189], [0.0, 8.974, 17.07], [0.003, 5.541, 17.024], [0.004, 0.341, 18.233], [0.004, 7.26, 18.255], [0.006, 3.861, 18.298], [3.192, 0.343, 18.225], [3.192, 7.255, 18.254], [3.192, 3.863, 18.297], [0.007, 2.092, 19.434], [0.005, 9.002, 19.394], [0.008, 5.562, 19.45], [3.192, 2.096, 19.436], [3.193, 9.002, 19.395], [3.191, 5.56, 19.45], [1.599, 0.364, 19.457], [1.597, 7.266, 19.494], [1.598, 3.836, 19.532], [4.785, 0.362, 19.456], [4.787, 7.271, 19.49], [4.786, 3.836, 19.526], [4.787, 9.009, 20.625], [4.788, 5.559, 20.685], [4.787, 2.093, 20.655], [1.599, 9.006, 20.623], [1.6, 5.557, 20.69], [1.599, 2.094, 20.656], [4.788, 0.351, 21.774], [4.789, 7.294, 21.846], [4.789, 3.822, 21.828], [1.6, 0.362, 21.77], [1.601, 7.28, 21.852], [1.6, 3.812, 21.879], [0.005, 9.003, 21.87], [-0.006, 5.547, 21.969], [-0.003, 2.106, 21.934], [3.192, 9.003, 21.87], [3.205, 5.547, 21.97], [3.201, 2.106, 21.935]]}, "structure_relaxed_in_r2scan": {"lattice_angstrom": [[6.377, 0.0, 0.0], [0.0, 10.388, 0.0], [-3.187, -5.187, 36.179]], "species": ["Sc", "Sc", "Sc", "Sc", "Sc", "Sc", "H", "H", "H", "H", "H", "H", "H", "H", "H", "H", "H", "N", "Sc", "Sc", "Sc", "Sc", "Sc", "Sc", "N", "N", "N", "N", "Ga", "Ga", "Ga", "Ga", "Ga", "Ga", "N", "N", "Ga", "Ga", "N", "N", "N", "N", "Ga", "Ga", "N", "Ga", "N", "Ga", "Ga", "N", "Ga", "N", "Ga", "N", "Ga", "N", "Ga", "N", "Ga", "N", "Ga", "N", "Ga", "N", "Ga", "N", "Ga", "N", "Ga", "N", "Ga", "N", "Ga", "N", "Ga", "N", "Ga", "N", "Ga", "N", "Ga", "N", "Ga", "N", "Ga", "N", "Ga", "N", "Ga", "N", "Ga", "N", "Ga", "N", "Ga", "N", "Ga", "N", "Ga", "N", "Ga", "N", "Ga", "N", "Ga", "N", "Ga", "N", "Ga", "N", "Ga", "N", "Ga", "Ga", "Ga", "Ga", "N", "N", "N", "N", "N", "N", "N", "N", "Ga", "Ga", "Ga", "Ga", "Ga", "Ga", "Ga", "Ga", "N", "N", "N", "N", "N", "N", "N", "N", "Ga", "Ga", "Ga", "Ga", "N", "N", "Ga", "Ga", "Sc", "Sc", "N", "N", "H", "N", "Sc", "Sc", "Sc", "Sc", "H", "H", "H", "H", "H", "H", "H", "H", "H", "H", "H", "Sc", "Sc", "Sc", "Sc", "Sc", "Sc", "H", "H", "H", "H", "H", "H", "H", "H", "H", "H", "H", "H", "Sc", "Sc", "Sc", "Sc", "Sc", "Sc", "H", "H", "H", "H", "H", "H", "H", "H", "H", "H", "H", "H", "Sc", "Sc", "Sc", "Sc", "Sc", "Sc", "H", "H", "H", "H", "H", "H", "H", "H", "H", "H", "H", "H"], "cartesian_positions_angstrom": [[3.206, 5.494, -13.21], [6.363, 5.493, -13.207], [0.001, 2.157, -13.054], [3.19, 2.157, -13.054], [3.171, 9.005, -12.954], [0.02, 9.004, -12.953], [1.596, 5.556, -12.017], [4.783, 5.472, -11.964], [3.176, 3.878, -11.937], [0.016, 3.877, -11.937], [6.317, 0.461, -11.902], [3.252, 0.461, -11.902], [6.228, 7.13, -11.917], [3.34, 7.13, -11.917], [1.596, 2.136, -11.807], [4.784, 2.184, -11.777], [4.784, 9.073, -11.725], [1.596, 8.949, -11.739], [1.596, 7.112, -10.712], [4.784, 3.954, -10.609], [1.596, 0.287, -10.545], [1.596, 4.136, -10.539], [4.784, 0.481, -10.448], [4.784, 6.769, -10.394], [3.221, 5.38, -9.689], [6.347, 5.379, -9.69], [3.191, 0.292, -9.107], [0.001, 0.292, -9.107], [3.099, 2.318, -9.116], [0.093, 2.318, -9.116], [0.048, 8.591, -9.096], [3.144, 8.591, -9.096], [3.188, 5.162, -7.639], [0.001, 5.162, -7.639], [3.186, 3.192, -7.362], [6.381, 3.192, -7.362], [6.376, 10.429, -7.157], [3.19, 10.429, -7.156], [6.374, 8.501, -7.167], [3.192, 8.501, -7.167], [4.783, 5.797, -6.616], [1.595, 5.796, -6.617], [4.783, 2.645, -6.416], [1.595, 7.749, -6.424], [4.783, 0.705, -6.35], [4.783, 7.75, -6.419], [1.595, 0.705, -6.348], [1.595, 2.648, -6.398], [4.783, -0.019, -4.552], [4.783, 8.414, -4.576], [4.783, 5.21, -4.661], [4.783, 3.263, -4.589], [1.594, -0.021, -4.551], [1.594, 8.412, -4.579], [1.594, 5.213, -4.66], [1.594, 3.267, -4.58], [3.188, 7.792, -3.682], [3.188, 5.836, -3.682], [3.188, 2.599, -3.682], [3.188, 0.642, -3.682], [6.377, 7.792, -3.682], [6.377, 5.836, -3.682], [6.377, 2.599, -3.682], [6.377, 0.642, -3.682], [6.377, 0.002, -1.841], [6.377, 8.433, -1.841], [6.377, 5.196, -1.841], [6.377, 3.239, -1.841], [3.188, 0.002, -1.841], [3.188, 8.433, -1.841], [3.188, 5.196, -1.841], [3.188, 3.239, -1.841], [4.783, 7.792, -0.92], [4.783, 5.836, -0.92], [4.783, 2.599, -0.92], [4.783, 0.642, -0.92], [1.594, 7.792, -0.92], [1.594, 5.836, -0.92], [1.594, 2.599, -0.92], [1.594, 0.642, -0.92], [1.594, 0.002, 0.92], [1.594, 8.433, 0.92], [1.594, 5.196, 0.92], [1.594, 3.239, 0.92], [4.783, 0.002, 0.92], [4.783, 8.433, 0.92], [4.783, 5.196, 0.92], [4.783, 3.239, 0.92], [6.377, 7.792, 1.841], [6.377, 5.836, 1.841], [6.377, 2.599, 1.841], [6.377, 0.642, 1.841], [3.188, 7.792, 1.841], [3.188, 5.836, 1.841], [3.188, 2.599, 1.841], [3.188, 0.642, 1.841], [3.188, 0.002, 3.682], [3.188, 8.433, 3.682], [3.188, 5.196, 3.682], [3.188, 3.239, 3.682], [6.377, 0.002, 3.682], [6.377, 8.433, 3.682], [6.377, 5.196, 3.682], [6.377, 3.239, 3.682], [1.594, 7.792, 4.602], [1.595, 5.837, 4.594], [1.594, 2.599, 4.599], [1.594, 0.643, 4.593], [4.782, 7.792, 4.602], [4.782, 5.837, 4.594], [4.783, 2.599, 4.599], [4.783, 0.643, 4.593], [4.783, 10.386, 6.425], [1.595, 10.386, 6.425], [4.778, 5.196, 6.43], [1.599, 5.196, 6.43], [1.594, 3.239, 6.439], [4.784, 3.239, 6.439], [1.596, 8.432, 6.448], [4.782, 8.432, 6.448], [3.189, 0.642, 7.333], [0.001, 0.642, 7.334], [6.377, 5.84, 7.328], [3.189, 5.833, 7.352], [3.189, 2.6, 7.356], [0.001, 2.598, 7.36], [3.189, 7.785, 7.371], [0.0, 7.792, 7.368], [3.189, 10.391, 9.155], [0.001, 10.396, 9.16], [0.001, 5.19, 9.152], [3.19, 5.185, 9.198], [3.19, 3.233, 9.195], [0.001, 3.235, 9.202], [3.189, 8.437, 9.222], [0.001, 8.442, 9.221], [1.597, 0.65, 10.08], [4.782, 0.65, 10.08], [4.789, 5.839, 10.062], [1.59, 5.839, 10.062], [1.605, 2.62, 10.14], [4.775, 2.621, 10.14], [4.785, 7.784, 10.152], [1.593, 7.784, 10.152], [4.754, 3.268, 11.964], [1.629, 3.268, 11.964], [5.029, 5.27, 11.928], [1.352, 5.27, 11.928], [1.628, 10.348, 12.01], [4.763, 10.348, 12.009], [4.777, 8.301, 12.065], [1.603, 8.3, 12.065], [3.196, 0.72, 12.78], [6.384, 0.754, 12.97], [6.38, 2.878, 13.156], [3.19, 7.36, 13.133], [3.191, 3.638, 13.257], [0.002, 7.41, 13.185], [6.383, 0.243, 13.858], [3.192, 5.489, 14.484], [0.001, 5.78, 14.597], [3.19, 9.124, 14.561], [4.917, 3.726, 14.632], [1.465, 3.725, 14.631], [1.641, 7.313, 14.618], [4.74, 7.314, 14.619], [0.002, 9.044, 14.676], [3.192, 2.034, 14.74], [0.001, 1.939, 14.985], [4.781, 5.544, 15.699], [1.6, 5.543, 15.695], [1.616, 8.863, 15.896], [4.766, 8.864, 15.896], [4.765, 2.262, 16.006], [1.617, 2.26, 16.003], [1.592, 3.919, 17.032], [1.591, 0.354, 16.825], [1.59, 7.221, 16.98], [4.79, 3.921, 17.034], [4.791, 0.354, 16.826], [4.791, 7.223, 16.98], [3.19, 2.118, 17.192], [3.19, 8.995, 17.101], [3.189, 5.564, 17.052], [0.004, 2.133, 17.19], [0.003, 8.987, 17.083], [0.004, 5.554, 17.043], [0.003, 0.349, 18.267], [0.002, 7.27, 18.269], [0.003, 3.865, 18.3], [3.19, 0.348, 18.257], [3.191, 7.265, 18.256], [3.191, 3.869, 18.29], [0.002, 2.1, 19.419], [0.004, 9.006, 19.393], [0.005, 5.573, 19.446], [3.191, 2.103, 19.419], [3.189, 9.008, 19.393], [3.189, 5.571, 19.445], [1.599, 0.36, 19.478], [1.6, 7.261, 19.512], [1.6, 3.857, 19.541], [4.783, 0.358, 19.474], [4.783, 7.266, 19.51], [4.783, 3.855, 19.541], [4.785, 9.0, 20.626], [4.785, 5.565, 20.694], [4.785, 2.111, 20.632], [1.597, 8.998, 20.632], [1.597, 5.564, 20.709], [1.596, 2.116, 20.636], [4.784, 0.368, 21.779], [4.785, 7.285, 21.869], [4.784, 3.828, 21.833], [1.598, 0.375, 21.77], [1.598, 7.284, 21.868], [1.597, 3.815, 21.852], [-0.006, 9.001, 21.883], [-0.004, 5.578, 22.001], [-0.003, 2.087, 21.943], [3.2, 9.0, 21.882], [3.198, 5.578, 22.001], [3.197, 2.087, 21.942]]}}], "notes_on_the_results": {"notes": ["a negative interface energy may mean that the two crystals gain by reacting, or may come from where a free chemical potential was put in its range. The barrier is that of the arrangements found, and another search could give a different one", "the search could add or remove atoms at the chemical potentials given, as if from a reservoir, and the interface energy includes what that gained; had the two crystals been their only source, with pure elements left over, the same cells would give 1.19 J/m², or less if those elements reacted in turn"]}, "run_times": ["structure search with the learned potential PET-MAD (223 atoms): 1,170 s on 16 vCPUs (Intel Xeon).", "r²SCAN relaxation in our DFT code (223 atoms): 275 s on 16 vCPUs (Intel Xeon).", "r²SCAN single point in our DFT code (223 atoms): 1,380 s on 16 vCPUs (Intel Xeon)."]}